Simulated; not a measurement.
{"formula": "CsLiBeBr4", "space_group": "P2_1/m", "property": "spin–orbit splittings at the band edges", "method": {"name": "r²SCAN with spin–orbit coupling", "program": "dft", "known_error": "In our tests on 11 semiconductors with no atom heavier than tellurium, r²SCAN's split-off energies were typically 5% under the measured ones (in Carrier and Wei, arXiv:cond-mat/0403409), while its gaps are usually too narrow, and its spin splittings have had only one test against measurement (Sakano et al., arXiv:1205.3005)."}, "notes": ["The bands, and so the gap, were made self-consistent with spin–orbit coupling, with no atom moved.", "The crystal has an inversion, which with time reversal keeps every level twofold, so no band's spins are split.", "The remaining notes are on the crystal's structure and ground state.", "The gap of a halide in r²SCAN+rVV10 is typically 25 to 35% too narrow, by our tests."], "structure": {"cell": {"a": 5.961, "b": 7.324, "c": 9.533, "beta": 106.8}, "sites": [["Cs", "2e", 0.2269, 0.25, 0.3862], ["Li", "2e", 0.6197, 0.25, 0.9949], ["Be", "2e", 0.13, 0.25, 0.7952], ["Br", "2e", 0.0439, 0.25, 0.9993], ["Br", "2e", 0.8286, 0.25, 0.6044], ["Br", "4f", 0.3584, 0.0103, 0.7913]], "relaxed_in": "r²SCAN+rVV10", "starting_structure": "a calculated one from the Alexandria database"}, "values": {"r²SCAN_gap_without_the_coupling_eV": 5.08, "r²SCAN_gap_with_the_coupling_eV": 5.05, "valence_top_at": "Γ", "conduction_bottom_at": "Γ", "valence_spin_splitting_meV": 0, "valence_spin_splitting_coefficient_α_eV_Å": 0, "conduction_spin_splitting_meV": 0, "conduction_spin_splitting_coefficient_α_eV_Å": 0}, "ground_state": {"method": "r²SCAN+rVV10", "program": "dft", "energy_above_hull_meV_per_atom": 18, "magnetic_order": "none"}, "notes_on_the_results": {"notes": ["Without the coupling, neither edge is a threefold level that lies clear of the other bands, so no split-off energy is given."]}, "run_times": {"this_property": ["r²SCAN single point (14 atoms, 24 k-points): 10 s on 4 vCPUs (Intel Xeon).", "r²SCAN single point (14 atoms, 108 k-points): 9 s on 16 vCPUs (Intel Xeon).", "r²SCAN single point with band energies (14 atoms, 24 k-points, bands at 87 k-points): 12 s on 16 vCPUs (Intel Xeon).", "r²SCAN single point with band energies (14 atoms, 24 k-points, bands at 21 k-points): 15 s on 4 vCPUs (Intel Xeon).", "r²SCAN+SOC single point with band energies (14 atoms, 24 k-points, with a search for the band edges over many further k-points): 19 s on 16 vCPUs (Intel Xeon).", "Together these used 12 vCPU-minutes."]}}